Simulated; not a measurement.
{"property": "energy of a planar fault", "host": "GaAs", "host_structure": "zinc-blende", "fault": "intrinsic stacking fault on (1 1 1)", "condition": "−3% of normal strain", "series": ["The intrinsic stacking fault on (1 1 1) in zinc-blende GaAs, by normal strain"], "definition": "The energy is the excess over the perfect crystal, for each unit of the fault's area. The strain lies along the normal, with the plane's lattice held. Every functional's energy is at r²SCAN's constant normal stress, and counts the work done against that, which is most of the strain's effect, so their agreement on it says little.", "method": "r²SCAN, with plane waves and PAW, in a periodic cell of 28 atoms with no vacuum, and one fault in its 44 Å. The stacking defines the structure, so none was searched for. The atoms and the cell relaxed along the normal, keeping the threefold symmetry. The plane waves faded out smoothly about a cutoff of 390 eV, with Gaussian smearing of 0.01 eV, and energies are taken to zero width. It was relaxed on 7×7×1 k-points, and its energy is on 12×12×1. The DFT code's search for lower electronic states ran on each final structure, and included magnetic ones. HSE06, PBEsol and LDA repeated it as single points on r²SCAN's structures, at 300, 300 and 300 eV. The structures were scaled by 0.999 for PBEsol and 0.989 for LDA, which brings the pure host to that functional's own volume. HSE06 took the coarser mesh, and its energies add r²SCAN's change from that to the finer one. TASK gave band edges alone. There is no spin–orbit coupling, and no vibration or temperature. Neighbours are listed out to 2.99 Å, or to 1.22 times the nearest one's distance if that is more.", "known_errors": "Against measured intrinsic, I2 and single Shockley faults in 20 semiconductors, the median error was 10% (6 mJ/m²) in r²SCAN, 11% in HSE06, 18% in PBEsol and 29% in LDA. r²SCAN missed by a factor of 1.7 to 4.6 in ZnO, where it was low, and in GaN, InN, BeO, ZnS and ZnSe, where it was high. Other stackings' energies weren't checked. Cells half as long again moved 14 faults' energies by 1.2 mJ/m² (0.5%) on average, and at most by 9 (2.5%). The effect of strain or of carriers hasn't been checked against measurements.", "fault_energy_mJ_per_m2": {"r2SCAN": 73.5, "HSE06": 62.0, "PBEsol": 67.1, "LDA": 70.3}, "agreement": "The methods agree on the sign. They span 11.5, or 17% of their mean size.", "band_edges": {"about": "These are one-electron levels of the repeated cell, with no exciton. Each shift is from the perfect crystal's edge, aligned by the atoms' potentials midway between faults, and a narrowing over the gap means that the bands overlap. r²SCAN looked for the edges at the crystal's valleys and along lines of the plane's zone, and the other functionals took its best k-points, which are in the cell's first two reciprocal vectors. A share is a level's within 4 Å of a fault's middle, where 21% of the atoms lie. A level that the fault binds weakly or repels depends on the faults' spacing, and on the field that their steps of potential leave between them. A shift away from the gap comes from the repetition, and a lone fault has none. Against 12 measured falls of an exciton's energy at stacking faults, HSE06's narrowing had a median error of 23% (0.03 eV). It was within 15% for six of seven faults in 4H-SiC and 78% too large for the (4,1) fault, and 31 to 52% too small in GaN, ZnO and GaAs. Other boundaries' levels weren't checked. Cells half as long again moved five narrowings by 0.02 eV (14%) on average, and more than doubled 3C-SiC's, which is polar.", "HSE06": {"perfect_gap_eV": 1.356, "narrowing_eV": 0.116, "last_filled_level": {"shift_eV": -0.01, "share_near_a_fault": 0.21, "k_in_the_plane": [0.0, 0.0]}, "first_empty_level": {"shift_eV": -0.126, "share_near_a_fault": 0.83, "k_in_the_plane": [0.0, 0.0]}}, "r2SCAN": {"perfect_gap_eV": 0.97, "narrowing_eV": 0.101, "last_filled_level": {"shift_eV": -0.009, "share_near_a_fault": 0.2, "k_in_the_plane": [0.0, 0.0]}, "first_empty_level": {"shift_eV": -0.111, "share_near_a_fault": 0.82, "k_in_the_plane": [0.0, 0.0]}}, "TASK": {"perfect_gap_eV": 1.524, "narrowing_eV": 0.114, "last_filled_level": {"shift_eV": -0.01, "share_near_a_fault": 0.2, "k_in_the_plane": [0.0, 0.0]}, "first_empty_level": {"shift_eV": -0.124, "share_near_a_fault": 0.84, "k_in_the_plane": [0.0, 0.0]}}, "agreement_on_the_narrowing": "The methods agree on the sign. They span 0.015, or 14% of their mean size."}, "rise_in_an_electron's_potential_energy_across_the_fault_towards_the_cation_face_eV": {"r2SCAN": -0.001, "HSE06": 0.004, "PBEsol": -0.002, "LDA": -0.008}, "at_the_fault_r2SCAN": {"energy_for_each_cell_of_the_plane_meV": 63.8, "area_of_that_cell_ang2": 13.91, "on_the_coarser_mesh_mJ_per_m2": 74.0, "expansion_along_the_normal_ang": 0.048, "layers_by_cubic_or_hexagonal_stacking": "cccccchhcccccc", "nearest_inequivalent_atoms": [{"element": "As", "height_ang": -3.58, "stacking": "cubic", "neighbours_ang": "1 Ga at 2.409, 3 Ga at 2.440", "bader_charge_e": -0.78}, {"element": "Ga", "height_ang": -2.81, "stacking": "hexagonal", "neighbours_ang": "1 As at 2.423, 3 As at 2.440", "bader_charge_e": 0.78}, {"element": "As", "height_ang": -0.39, "stacking": "hexagonal", "neighbours_ang": "1 Ga at 2.423, 3 Ga at 2.441", "bader_charge_e": -0.78}, {"element": "Ga", "height_ang": 0.39, "stacking": "hexagonal", "neighbours_ang": "1 As at 2.422, 3 As at 2.441", "bader_charge_e": 0.78}, {"element": "As", "height_ang": 2.81, "stacking": "hexagonal", "neighbours_ang": "1 Ga at 2.422, 3 Ga at 2.438", "bader_charge_e": -0.78}, {"element": "Ga", "height_ang": 3.58, "stacking": "cubic", "neighbours_ang": "1 As at 2.409, 3 As at 2.438", "bader_charge_e": 0.78}]}, "perfect_crystal_r2SCAN": {"space_group": "F-43m (216)", "unstrained_cell_to_which_the_indices_refer": {"a_ang": 5.668, "b_ang": 5.668, "c_ang": 5.668, "alpha": 90.0, "beta": 90.0, "gamma": 90.0}, "bulk_modulus_at_fixed_shape_and_sites_GPa": 72, "unstrained_gap_eV": 0.96, "stress_xx_yy_zz_GPa_tension_positive": [-1.1, -1.1, -4.9], "atoms": [{"element": "As", "neighbours_ang": "1 Ga at 2.410, 3 Ga at 2.437", "bader_charge_e": -0.78}, {"element": "Ga", "neighbours_ang": "1 As at 2.410, 3 As at 2.437", "bader_charge_e": 0.78}]}, "structure_r2SCAN": {"space_group": "P3m1 (156)", "cell_ang": [[4.008, 0.0, 0.0], [2.004, 3.471, 0.0], [0.0, 0.0, 44.488]], "atoms_ang": ["Ga 0.000 0.000 -0.024", "As 0.000 0.000 2.386", "Ga 4.008 2.314 3.150", "As 4.008 2.314 5.560", "Ga 2.004 1.157 6.324", "As 2.004 1.157 8.734", "Ga 0.000 0.000 9.498", "As 0.000 0.000 11.908", "Ga 4.008 2.314 12.673", "As 4.008 2.314 15.083", "Ga 2.004 1.157 15.846", "As 2.004 1.157 18.255", "Ga 0.000 0.000 19.028", "As 0.000 0.000 21.450", "Ga 2.004 1.157 22.229", "As 2.004 1.157 24.651", "Ga 0.000 0.000 25.420", "As 0.000 0.000 27.829", "Ga 4.008 2.314 28.592", "As 4.008 2.314 31.002", "Ga 2.004 1.157 31.767", "As 2.004 1.157 34.177", "Ga 0.000 0.000 34.941", "As 0.000 0.000 37.351", "Ga 4.008 2.314 38.115", "As 4.008 2.314 40.525", "Ga 2.004 1.157 41.289", "As 2.004 1.157 43.699"]}, "run_times": ["r²SCAN relaxation of the perfect crystal, in the DFT code (2 atoms): 9 s on 8 vCPUs (AMD EPYC).", "r²SCAN relaxation of a fault, with single points of it and of the perfect crystal, in the DFT code (28 atoms): 121 s on 16 vCPUs (AMD EPYC).", "HSE06 single points on r²SCAN's structures, in the DFT code (28 atoms): 23 s on one H200.", "PBEsol search for the perfect crystal's volume, in the DFT code (2 atoms): 3 s on 8 vCPUs (AMD EPYC).", "PBEsol single points on r²SCAN's structures, in the DFT code (28 atoms): 101 s on 16 vCPUs (AMD EPYC).", "LDA search for the perfect crystal's volume, in the DFT code (2 atoms): 4 s on 8 vCPUs (AMD EPYC).", "LDA single points on r²SCAN's structures, in the DFT code (28 atoms): 81 s on 16 vCPUs (AMD EPYC).", "TASK single points on r²SCAN's structures, in the DFT code (28 atoms): 151 s on 16 vCPUs (AMD EPYC)."]}